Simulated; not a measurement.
{"formula": "AgInS2", "space_group": "Pna2_1", "property": "second-order optical susceptibility", "method": {"name": "r²SCAN perturbation theory to third order, for the electrons at low frequency with the ions held", "program": "The DFT code, with our own scripts for the figures over directions", "known_error": "In our tests on CdTe, ZnGeP₂, GaAs and ZnO, whose gaps in r²SCAN are under 1.5 eV, the largest entries were 1.2, 1.2, 1.35 and 3.2 times those measured with infrared light (ZnO's by Zu et al., arXiv:2304.14532), and a smaller entry was far rougher."}, "notes": ["The response has local fields but no excitons, and keeps r²SCAN's own gap, which is about 1.0 eV on its k-mesh, though a mesh can miss the band edges.", "d is half of χ⁽²⁾, in Voigt's notation with x, y and z along a, b and c. Symmetry, and Kleinman's at low frequency, gives the entries that aren't listed, and all change sign in the inverted crystal.", "A powder's d is Kurtz and Perry's root mean square over orientations, which ignores phase matching. The largest d is a size, without its sign.", "The remaining notes are on the crystal's structure and ground state.", "r²SCAN puts Cu's and Ag's filled d levels too high, so such a compound's gap is typically 0.6 to 1.1 eV too narrow, and can close."], "structure": {"cell": {"a": 7.049, "b": 8.297, "c": 6.744}, "sites": [["Ag", "4a", 0.0883, 0.124, 0], ["In", "4a", 0.0771, 0.6258, -0.0046], ["S", "4a", 0.0719, 0.6217, 0.3637], ["S", "4a", 0.0892, 0.1285, 0.3786]], "relaxed_in": "r²SCAN", "starting_structure": "a measured one from the Crystallography Open Database"}, "values": {"powder_d_pm_per_V": 6.92, "largest_d_with_pump_and_harmonic_polarised_alike_pm_per_V": 14.7, "light_polarised_for_that_d": "along c", "d_pm_per_V": {"d33": 14.7, "d32": -5.55, "d31": -5.36}, "refractive_indices_for_light_polarised": {"along a": 2.529, "along b": 2.517, "along c": 2.556}, "miller_ratio_pm_per_V": 0.043}, "measured": ["Measured on AgInS2 (chalcopyrite, I-42d): refractive index 2.5."], "ground_state": {"method": "r²SCAN", "program": "dft", "energy_above_hull_meV_per_atom": 0, "magnetic_order": "none"}, "notes_on_the_results": {"notes": ["Miller's ratio is the powder's d over the cube of the mean linear susceptibility. The run bounds its own numerical error at 0.03 pm/V in an entry of d."]}, "run_times": {"this_property": ["r²SCAN DFPT Raman tensors and χ⁽²⁾ with their ground state (16 atoms, 48 k-points, 448-point k-mesh for the density and further k-points of its own for the field's response): 16 min on 16 vCPUs (AMD EPYC)."]}}